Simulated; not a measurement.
{"formula": "YPd2Ga", "space_group": "Pnma", "property": "shifts of the vibrations at Γ with pressure", "method": {"name": "harmonic modes at Γ, from force constants by perturbation theory in r²SCAN, in cells with 2% less and more volume, with the shape and atoms relaxed", "program": "The DFT code, with our own scripts for the modes and their slopes", "known_error": "In our only test on a metal, Sb, the slope was nearly twice the measured one, while in 14 insulators without moments, half of 62 measured slopes, all under 10 cm⁻¹ per GPa, were met within 0.4."}, "notes": ["A Grüneisen parameter is −d ln ν/d ln V, and a slope is that times the frequency over the bulk modulus, both at zero pressure and 0 K.", "Under 50 cm⁻¹ neither a Grüneisen parameter nor a slope counts as a value, since a small error in the forces can change them much.", "In our tests, two codes' Grüneisen parameters differed by up to 0.15 for lines above 170 cm⁻¹, and mostly by up to 0.4 for those from 90 to 150, and none under 90 was compared. For a line near 90 cm⁻¹ that pressure softens fast, they were −5.9 and −4.4.", "In our tests on 20 non-magnetic metals in r²SCAN, 1.5 times the k-points along each axis changed the highest line's Grüneisen parameter by 3% or less in 18, and by 10 and 14% in the other two.", "The k-points can move a metal's low modes far: in our tests a denser mesh raised one by half in one metal, and made a large imaginary one real in another."], "caution": "Some of these results are doubtful; see the notes after them.", "structure": {"cell": {"a": 7.377, "b": 7.095, "c": 5.565}, "sites": [["Y", "4c", 0.0303, 0.25, 0.1434], ["Pd", "8d", 0.181, 0.0522, 0.5908], ["Ga", "4c", 0.3827, 0.25, 0.8582]], "relaxed_in": "r²SCAN", "starting_structure": "a calculated one from the Materials Project"}, "values": {"highest_mode_slope_cm-1_per_GPa": 4.0, "highest_mode_gruneisen_parameter": 1.92, "least_gruneisen_parameter_of_modes_from_50_cm-1": 1.1, "modes": [{"frequency_cm-1": 43, "symmetry": "B2u", "allowed_in": "infrared", "gruneisen_parameter": null, "slope_cm-1_per_GPa": null, "kinetic_energy_and_motion": "Pd 52%, Y 28%, Ga 20%"}, {"frequency_cm-1": 43, "symmetry": "Au", "allowed_in": "neither Raman nor infrared", "gruneisen_parameter": null, "slope_cm-1_per_GPa": null, "kinetic_energy_and_motion": "Pd 51%, Y 46%"}, {"frequency_cm-1": 69, "symmetry": "B3g", "allowed_in": "Raman", "gruneisen_parameter": 1.3, "slope_cm-1_per_GPa": 0.8, "kinetic_energy_and_motion": "Pd 60%, Ga 31%"}, {"frequency_cm-1": 73, "symmetry": "Ag", "allowed_in": "Raman", "gruneisen_parameter": 1.2, "slope_cm-1_per_GPa": 0.7, "kinetic_energy_and_motion": "Pd 77%"}, {"frequency_cm-1": 77, "symmetry": "B1g", "allowed_in": "Raman", "gruneisen_parameter": 1.3, "slope_cm-1_per_GPa": 0.8, "kinetic_energy_and_motion": "Pd 99%"}, {"frequency_cm-1": 81, "symmetry": "B2g", "allowed_in": "Raman", "gruneisen_parameter": 1.5, "slope_cm-1_per_GPa": 1.1, "kinetic_energy_and_motion": "Pd 39%, Y 31%, Ga 30%"}, {"frequency_cm-1": 82, "symmetry": "Au", "allowed_in": "neither Raman nor infrared", "gruneisen_parameter": 2.0, "slope_cm-1_per_GPa": 1.4, "kinetic_energy_and_motion": "Pd 85%"}, {"frequency_cm-1": 90, "symmetry": "Ag", "allowed_in": "Raman", "gruneisen_parameter": 2.5, "slope_cm-1_per_GPa": 1.9, "kinetic_energy_and_motion": "Y 61%, Pd 25%"}, {"frequency_cm-1": 92, "symmetry": "B3g", "allowed_in": "Raman", "gruneisen_parameter": 3.6, "slope_cm-1_per_GPa": 2.8, "kinetic_energy_and_motion": "Pd 91%"}, {"frequency_cm-1": 94, "symmetry": "B2u", "allowed_in": "infrared", "gruneisen_parameter": 2.8, "slope_cm-1_per_GPa": 2.2, "kinetic_energy_and_motion": "Pd 95%"}, {"frequency_cm-1": 94, "symmetry": "B1u", "allowed_in": "infrared", "gruneisen_parameter": 1.1, "slope_cm-1_per_GPa": 0.9, "kinetic_energy_and_motion": "Pd 73%"}, {"frequency_cm-1": 96, "symmetry": "B3u", "allowed_in": "infrared", "gruneisen_parameter": 2.7, "slope_cm-1_per_GPa": 2.2, "kinetic_energy_and_motion": "Y 56%, Pd 28%, Ga 17%"}, {"frequency_cm-1": 96, "symmetry": "Ag", "allowed_in": "Raman", "gruneisen_parameter": 1.9, "slope_cm-1_per_GPa": 1.6, "kinetic_energy_and_motion": "Pd 55%, Ga 28%, Y 18%"}, {"frequency_cm-1": 97, "symmetry": "B3g", "allowed_in": "Raman", "gruneisen_parameter": 2.0, "slope_cm-1_per_GPa": 1.6, "kinetic_energy_and_motion": "Pd 66%, Y 32%"}, {"frequency_cm-1": 101, "symmetry": "B2g", "allowed_in": "Raman", "gruneisen_parameter": 1.8, "slope_cm-1_per_GPa": 1.6, "kinetic_energy_and_motion": "Pd 62%, Y 27%"}, {"frequency_cm-1": 102, "symmetry": "Au", "allowed_in": "neither Raman nor infrared", "gruneisen_parameter": 1.8, "slope_cm-1_per_GPa": 1.6, "kinetic_energy_and_motion": "Y 51%, Pd 49%"}, {"frequency_cm-1": 103, "symmetry": "B1g", "allowed_in": "Raman", "gruneisen_parameter": 2.8, "slope_cm-1_per_GPa": 2.5, "kinetic_energy_and_motion": "Pd 95%"}, {"frequency_cm-1": 112, "symmetry": "B3u", "allowed_in": "infrared", "gruneisen_parameter": 2.1, "slope_cm-1_per_GPa": 2.0, "kinetic_energy_and_motion": "Pd 74%"}, {"frequency_cm-1": 119, "symmetry": "B2u", "allowed_in": "infrared", "gruneisen_parameter": 2.8, "slope_cm-1_per_GPa": 2.8, "kinetic_energy_and_motion": "Pd 56%, Y 44%"}, {"frequency_cm-1": 124, "symmetry": "B1g", "allowed_in": "Raman", "gruneisen_parameter": 2.3, "slope_cm-1_per_GPa": 2.5, "kinetic_energy_and_motion": "Y 84%"}, {"frequency_cm-1": 125, "symmetry": "B3g", "allowed_in": "Raman", "gruneisen_parameter": 2.6, "slope_cm-1_per_GPa": 2.7, "kinetic_energy_and_motion": "Y 58%, Pd 38%"}, {"frequency_cm-1": 126, "symmetry": "Au", "allowed_in": "neither Raman nor infrared", "gruneisen_parameter": 2.2, "slope_cm-1_per_GPa": 2.4, "kinetic_energy_and_motion": "Pd 98%"}, {"frequency_cm-1": 130, "symmetry": "B1u", "allowed_in": "infrared", "gruneisen_parameter": 2.4, "slope_cm-1_per_GPa": 2.6, "kinetic_energy_and_motion": "Pd 55%, Y 29%, Ga 15%"}, {"frequency_cm-1": 131, "symmetry": "B2g", "allowed_in": "Raman", "gruneisen_parameter": 2.4, "slope_cm-1_per_GPa": 2.6, "kinetic_energy_and_motion": "Y 81%, Pd 17%"}, {"frequency_cm-1": 132, "symmetry": "B1u", "allowed_in": "infrared", "gruneisen_parameter": 1.7, "slope_cm-1_per_GPa": 1.9, "kinetic_energy_and_motion": "Y 43%, Pd 41%, Ga 16%"}, {"frequency_cm-1": 134, "symmetry": "Ag", "allowed_in": "Raman", "gruneisen_parameter": 1.8, "slope_cm-1_per_GPa": 2.0, "kinetic_energy_and_motion": "Y 60%, Pd 33%"}, {"frequency_cm-1": 135, "symmetry": "B3u", "allowed_in": "infrared", "gruneisen_parameter": 2.3, "slope_cm-1_per_GPa": 2.7, "kinetic_energy_and_motion": "Y 71%, Pd 27%"}, {"frequency_cm-1": 143, "symmetry": "B1g", "allowed_in": "Raman", "gruneisen_parameter": 2.0, "slope_cm-1_per_GPa": 2.5, "kinetic_energy_and_motion": "Pd 90%"}, {"frequency_cm-1": 150, "symmetry": "B2g", "allowed_in": "Raman", "gruneisen_parameter": 1.4, "slope_cm-1_per_GPa": 1.9, "kinetic_energy_and_motion": "Pd 62%, Y 20%, Ga 18%"}, {"frequency_cm-1": 152, "symmetry": "B2g", "allowed_in": "Raman", "gruneisen_parameter": 2.2, "slope_cm-1_per_GPa": 2.9, "kinetic_energy_and_motion": "Pd 72%, Ga 22%"}, {"frequency_cm-1": 158, "symmetry": "Ag", "allowed_in": "Raman", "gruneisen_parameter": 1.7, "slope_cm-1_per_GPa": 2.3, "kinetic_energy_and_motion": "Pd 54%, Y 30%, Ga 16%"}, {"frequency_cm-1": 162, "symmetry": "B1u", "allowed_in": "infrared", "gruneisen_parameter": 1.9, "slope_cm-1_per_GPa": 2.6, "kinetic_energy_and_motion": "Y 50%, Pd 43%"}, {"frequency_cm-1": 171, "symmetry": "B3u", "allowed_in": "infrared", "gruneisen_parameter": 1.87, "slope_cm-1_per_GPa": 2.7, "kinetic_energy_and_motion": "Pd 55%, Ga 36%"}, {"frequency_cm-1": 191, "symmetry": "B1g", "allowed_in": "Raman", "gruneisen_parameter": 2.05, "slope_cm-1_per_GPa": 3.4, "kinetic_energy_and_motion": "Ga 81%"}, {"frequency_cm-1": 193, "symmetry": "Ag", "allowed_in": "Raman", "gruneisen_parameter": 2.2, "slope_cm-1_per_GPa": 3.6, "kinetic_energy_and_motion": "Ga 62%, Pd 30%"}, {"frequency_cm-1": 195, "symmetry": "Au", "allowed_in": "neither Raman nor infrared", "gruneisen_parameter": 2.1, "slope_cm-1_per_GPa": 3.5, "kinetic_energy_and_motion": "Ga 82%, Pd 18%"}, {"frequency_cm-1": 197, "symmetry": "B3u", "allowed_in": "infrared", "gruneisen_parameter": 1.89, "slope_cm-1_per_GPa": 3.2, "kinetic_energy_and_motion": "Pd 49%, Ga 43%"}, {"frequency_cm-1": 200, "symmetry": "B1u", "allowed_in": "infrared", "gruneisen_parameter": 2.14, "slope_cm-1_per_GPa": 3.7, "kinetic_energy_and_motion": "Ga 66%, Y 30%"}, {"frequency_cm-1": 213, "symmetry": "B2g", "allowed_in": "Raman", "gruneisen_parameter": 2.09, "slope_cm-1_per_GPa": 3.8, "kinetic_energy_and_motion": "Ga 51%, Y 29%, Pd 20%"}, {"frequency_cm-1": 216, "symmetry": "B2u", "allowed_in": "infrared", "gruneisen_parameter": 2.14, "slope_cm-1_per_GPa": 4.0, "kinetic_energy_and_motion": "Ga 60%, Pd 40%"}, {"frequency_cm-1": 223, "symmetry": "B3g", "allowed_in": "Raman", "gruneisen_parameter": 2.13, "slope_cm-1_per_GPa": 4.1, "kinetic_energy_and_motion": "Ga 55%, Pd 45%"}, {"frequency_cm-1": 225, "symmetry": "B2g", "allowed_in": "Raman", "gruneisen_parameter": 1.9, "slope_cm-1_per_GPa": 3.7, "kinetic_energy_and_motion": "Ga 66%, Pd 27%"}, {"frequency_cm-1": 230, "symmetry": "B3u", "allowed_in": "infrared", "gruneisen_parameter": 1.93, "slope_cm-1_per_GPa": 3.8, "kinetic_energy_and_motion": "Ga 71%, Y 19%"}, {"frequency_cm-1": 238, "symmetry": "B1u", "allowed_in": "infrared", "gruneisen_parameter": 1.91, "slope_cm-1_per_GPa": 3.9, "kinetic_energy_and_motion": "Ga 62%, Pd 27%"}, {"frequency_cm-1": 240, "symmetry": "Ag", "allowed_in": "Raman", "gruneisen_parameter": 1.92, "slope_cm-1_per_GPa": 4.0, "kinetic_energy_and_motion": "Ga 61%, Pd 27%"}], "bulk_modulus_GPa": 117, "percent_change_of_axes_for_1_percent_of_volume": {"a": 0.46, "b": 0.16, "c": 0.38}}, "ground_state": {"method": "r²SCAN", "program": "dft", "energy_above_hull_meV_per_atom": 0, "magnetic_order": "none"}, "notes_on_the_results": {"notes": ["If it's really a metal, free electrons largely hide the infrared lines.", "A separate calculation of its harmonic spectrum, by frozen waves, found no imaginary mode at its own wavevectors."]}, "run_times": {"this_property": ["r²SCAN relaxation in a fixed cell, 8 runs (16 atoms, 300 k-points): from 15 s to 51 s (both of those: 2 steps) on 16 vCPUs, summing to 4.4 min.", "r²SCAN DFPT Γ-point phonons with their ground state, 3 runs (16 atoms, 300 k-points): 60 to 83 min each on 16 vCPUs (Intel Xeon), summing to 3.6 h.", "Together these used 59 vCPU-hours."]}}